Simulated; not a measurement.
{"material": "amorphous Sb₂₇Si₁₂Se₆₁", "family": "selector and phase-change alloys", "design": {"base": "Se", "second": "Sb", "second_percent": 27, "third": "Si", "third_percent": 12, "fourth": null, "fourth_percent": 0}, "nominal_atomic_percent": {"Sb": 27.0, "Se": 61.0, "Si": 12.0}, "method": "One cell of this glass, which learned potentials quenched from the melt and DFT then relaxed. One cell's values scatter about the glass's. The melts were cooled under a load, which was chosen to bring six trial glasses near their measured densities. So fast a quench leaves more disorder than a real glass has, and the composition may really crystallise or unmix. VASP then calculated the cells in r²SCAN+rVV10 at one k-point, without spin. A cell counts as relaxed if no force is over 0.15 eV/Å. A learned potential proposes how the ions follow a strain or a field, and directions in which it slides are pinned. That can leave one cell's modulus a fifth too high. The moduli are Voigt's averages, an upper bound. Neighbours are counted within 0.4 Å of the sum of their covalent radii but not across four-membered rings, and their means are over the atoms. The mean bond length averages each kind of bond's median. The formation energy is from the elements' crystals and molecules, whose runs had their own cutoff and k-meshes, with no correction. The electrons' responses are plain r²SCAN's. The spectrum is of independent electrons on a finer mesh, with the empty bands raised by HSE06's shift. Tauc's line is fitted where α is 100,000 to 400,000 per cm. The index is at 1550 nm, from that spectrum alone. The index leaves out the defects' absorption, below the Tauc gap or under 0.25 eV in r²SCAN. A nearly gapless cell's index can be a fifth from the others'.", "check_against_measurements": {"summary": "Against measurements on chalcogenide films and glasses, this method's mean error, and its root-mean-square error in a change, were: density 3% low and 4% (32 cases, and 1 with no value); Young's modulus 14% low and 20% (32 cases); index 7% high and 11% (18 cases); dielectric constant κ 4% high and 24% (8 cases, and 2 with no value); Tauc gap 22% low and 29% (27 cases). Over amorphous materials of all sorts, they were 1% high and 2% for 50 bond lengths, and 1% high and 13% for 53 coordination numbers. Between like materials the Tauc gap did no better than predicting no change. There were too few cases to judge dielectric constant κ. No formation energy or thermal conductivity was compared.", "properties": {"density": {"bar": "met", "least_change_taken_as_resolved": "10%"}, "Young's modulus": {"bar": "missed, with an error in a change of 20%, against a bar of 13% and 44% for predicting no change", "least_change_taken_as_resolved": "22%"}, "refractive index": {"bar": "missed, with an error in a change of 11%, against a bar of 3.5% and 22% for predicting no change", "least_change_taken_as_resolved": "13%"}, "mean bond length": {"bar": "missed, with an error in a change of 2.7% among films, against a bar of 2% and 22% for predicting no change", "least_change_taken_as_resolved": "4%"}, "mean coordination number": {"bar": "missed, with an error in a change of 13% (15% among films), against a bar of 10% and 69% for predicting no change", "least_change_taken_as_resolved": "17%"}}, "failed": {"Tauc gap, between like materials": "an error in a change of 29%, against a bar of 9% and 24% for predicting no change"}}, "atoms_in_the_cell": {"Sb": 26, "Se": 60, "Si": 12}, "density_g_per_cm3": 4.566, "youngs_modulus_gpa": 19.489, "mean_coordination": 2.571, "mean_bond_length_angstrom": 2.516, "formation_energy_ev_per_atom": -0.277, "static_dielectric_constant": 14.533, "refractive_index": 2.814, "tauc_gap_ev": 1.788, "bulk_modulus_gpa": 13.54, "shear_modulus_gpa": 7.733, "electronic_dielectric_constant": 7.743, "hse06_gap_between_levels_at_gamma_ev": 0.901, "failures": [], "structure_from_the_learned_potential": {"cubic_cell_side_angstrom": 14.378, "positions_angstrom": {"Sb": [[8.823, 8.697, 13.127], [11.238, 12.974, 8.509], [2.895, 5.252, 8.916], [4.789, 2.496, 6.217], [8.839, 1.044, 12.18], [11.871, 9.899, 5.63], [7.791, 0.401, 4.892], [6.538, 11.557, 2.388], [12.185, 10.038, 11.077], [11.38, 6.276, 5.706], [0.66, 5.852, 3.5], [12.124, 3.785, 11.571], [10.213, 5.03, 1.174], [9.274, 4.273, 7.905], [3.625, 5.618, 12.931], [3.509, 0.283, 1.673], [0.672, 14.069, 9.117], [8.715, 2.421, 1.418], [1.955, 10.856, 7.977], [1.668, 2.728, 11.374], [7.846, 7.824, 8.026], [5.57, 12.539, 12.564], [3.717, 8.383, 12.05], [12.278, 2.494, 5.27], [12.354, 3.479, 0.082], [7.089, 1.218, 8.766]], "Se": [[1.924, 7.157, 1.552], [1.19, 9.043, 12.446], [5.347, 13.437, 3.637], [11.941, 4.695, 7.695], [7.008, 14.116, 0.059], [1.785, 13.216, 6.954], [2.346, 11.707, 0.326], [6.774, 9.838, 4.387], [4.656, 4.704, 10.711], [9.699, 9.923, 10.191], [13.541, 5.915, 13.951], [13.332, 1.1, 3.308], [8.832, 5.888, 5.785], [5.513, 6.502, 2.681], [2.68, 7.878, 9.167], [9.876, 5.75, 12.908], [13.697, 1.665, 11.594], [6.26, 8.829, 9.956], [4.606, 2.571, 0.924], [7.129, 12.582, 10.375], [11.323, 8.918, 13.916], [9.156, 0.978, 7.2], [2.84, 6.073, 4.935], [11.844, 4.617, 3.739], [6.178, 6.087, 13.425], [10.506, 8.867, 3.593], [12.39, 7.438, 10.679], [0.072, 12.639, 12.235], [13.025, 11.029, 8.687], [10.884, 13.185, 11.196], [3.654, 9.599, 3.646], [8.605, 6.03, 9.694], [1.415, 12.389, 3.696], [3.429, 11.566, 10.933], [10.17, 2.536, 10.446], [4.43, 0.47, 12.117], [2.77, 1.171, 4.04], [4.548, 9.23, 0.116], [5.39, 0.105, 7.122], [12.934, 12.567, 1.069], [6.68, 2.709, 4.479], [2.164, 1.814, 8.981], [12.203, 12.28, 4.642], [0.797, 9.412, 6.079], [1.153, 3.804, 2.035], [9.529, 10.754, 6.472], [14.108, 9.484, 2.73], [8.708, 11.354, 13.51], [12.819, 0.582, 8.04], [9.045, 12.188, 2.896], [5.586, 7.002, 6.941], [4.422, 10.588, 7.253], [0.417, 3.333, 5.715], [7.201, 3.011, 12.791], [10.448, 1.178, 14.256], [6.266, 3.633, 8.114], [1.108, 0.881, 0.426], [0.913, 5.124, 10.588], [9.893, 1.353, 3.505], [8.083, 8.319, 1.219]], "Si": [[13.705, 11.738, 3.03], [5.984, 7.588, 0.718], [4.707, 8.592, 8.318], [0.822, 2.313, 3.718], [5.756, 1.483, 13.69], [0.55, 13.122, 0.05], [3.481, 7.354, 3.174], [1.491, 10.133, 4.051], [9.045, 11.801, 11.324], [11.854, 6.952, 12.861], [8.946, 10.385, 4.289], [1.844, 11.212, 12.499]]}}, "structure_relaxed_by_dft": {"cubic_cell_side_angstrom": 14.418, "positions_angstrom": {"Sb": [[8.89, 8.691, 13.16], [11.277, 13.045, 8.551], [2.865, 5.314, 9.017], [4.792, 2.913, 5.88], [8.932, 1.007, 12.069], [11.977, 9.881, 5.634], [7.641, 0.443, 4.861], [6.708, 11.557, 2.397], [12.284, 10.1, 11.038], [11.347, 6.271, 5.944], [0.547, 5.945, 3.209], [12.266, 3.839, 11.567], [10.299, 5.121, 1.121], [9.277, 3.993, 8.085], [3.788, 5.565, 12.909], [3.488, 0.364, 1.488], [0.664, 14.227, 9.18], [8.747, 2.559, 1.269], [1.995, 11.054, 8.093], [1.756, 2.702, 11.502], [7.881, 7.573, 8.085], [5.961, 12.433, 12.802], [3.708, 8.456, 12.028], [12.295, 2.467, 5.181], [12.453, 3.563, 0.037], [6.507, 1.189, 8.762]], "Se": [[1.906, 7.333, 1.419], [1.095, 8.876, 12.664], [5.572, 13.555, 3.541], [11.914, 4.562, 7.796], [7.111, 14.26, 14.393], [1.793, 13.359, 7.004], [2.252, 11.609, 0.541], [6.83, 9.85, 4.409], [4.776, 4.753, 10.668], [9.774, 9.938, 10.225], [13.637, 5.992, 13.977], [13.374, 1.223, 3.131], [8.734, 5.961, 6.043], [5.417, 6.546, 2.655], [2.605, 7.958, 9.332], [9.951, 5.829, 12.916], [13.805, 1.682, 11.687], [6.068, 8.662, 10.381], [4.542, 2.631, 0.566], [7.236, 12.621, 10.485], [11.39, 8.998, 13.922], [8.803, 0.751, 7.757], [2.589, 6.26, 4.842], [11.592, 4.673, 3.882], [6.285, 6.06, 13.446], [10.551, 8.783, 3.662], [12.48, 7.481, 10.672], [0.216, 12.604, 12.296], [13.087, 11.093, 8.654], [11.027, 13.196, 11.249], [3.664, 9.714, 3.601], [8.571, 5.827, 9.826], [1.366, 12.518, 3.762], [3.53, 11.035, 11.331], [10.363, 2.523, 10.399], [4.308, 0.063, 12.218], [2.8, 1.211, 3.882], [4.746, 9.291, 14.381], [5.161, 0.431, 6.596], [12.943, 12.579, 1.104], [6.848, 2.86, 4.303], [2.231, 1.903, 9.052], [12.166, 12.318, 4.701], [0.964, 9.528, 6.22], [1.342, 3.881, 1.917], [9.617, 10.606, 6.572], [14.132, 9.547, 2.916], [8.811, 11.411, 13.567], [12.853, 0.627, 8.085], [9.178, 12.144, 2.996], [5.464, 7.067, 7.109], [4.535, 10.695, 7.55], [0.38, 3.381, 5.583], [7.068, 2.858, 12.363], [10.487, 1.283, 14.149], [6.182, 3.706, 8.009], [1.093, 0.823, 0.396], [1.056, 5.193, 10.894], [9.78, 1.347, 3.29], [8.145, 8.272, 1.216]], "Si": [[13.705, 11.813, 3.112], [6.038, 7.58, 0.708], [4.695, 8.656, 8.559], [0.853, 2.394, 3.577], [5.698, 1.391, 13.463], [0.542, 13.068, 0.111], [3.395, 7.484, 3.109], [1.526, 10.264, 4.151], [9.177, 11.814, 11.361], [11.95, 7.035, 12.866], [9.02, 10.325, 4.385], [1.761, 11.009, 12.797]]}}, "run_times": ["melt and quench on a learned NEP in LAMMPS, and an anneal on PET-MAD-S 1.6, 6 runs (98 to 102 atoms): 1,362 to 1,410 s each on 4 vCPUs (AMD EPYC).", "r²SCAN+rVV10 relaxation in VASP, 6 runs (98 to 102 atoms): 622 to 2,090 s each on 16 vCPUs (AMD EPYC, Intel Xeon).", "r²SCAN response to a field in VASP, 4 runs (98 to 102 atoms): 1,742 to 5,127 s each on 16 vCPUs (AMD EPYC, Intel Xeon).", "r²SCAN+rVV10 force constants in VASP, 4 runs (98 to 102 atoms): 689 to 1,058 s each on 16 vCPUs (AMD EPYC).", "r²SCAN+rVV10 elastic constants in VASP, 6 runs (98 to 102 atoms): 634 to 1,740 s each on 16 vCPUs (AMD EPYC, Intel Xeon).", "HSE06 levels in VASP, 4 runs (98 to 102 atoms): 146 to 321 s each on 16 vCPUs (AMD EPYC).", "r²SCAN optical spectrum in VASP, 4 runs (98 to 102 atoms): 624 to 1,029 s each on 16 vCPUs (AMD EPYC)."]}